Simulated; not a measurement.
{"formula": "Sr6Si2O", "space_group": "P2_1/c", "property": "band gap", "method": {"name": "HSE06, without phonons or spin–orbit coupling, but for the values that name the coupling", "program": "dft"}, "notes": ["HSE06's band edges were sought on its k-mesh, at points where the ground state's bands lie at or near their edges, and where its own levels pointed to a narrower gap. So a place that symmetry doesn't fix is usually taken from those bands, and is only rough.", "Coordinates of k are in the reciprocal axes of the conventional cell."], "caution": "The crystal's structure or ground state is in some doubt; see the notes after the results.", "structure": {"cell": {"a": 7.205, "b": 7.627, "c": 12.574, "beta": 124.84}, "sites": [["Sr", "4e", 0.1511, 0.0254, 0.2421], ["Sr", "4e", 0.2358, 0.7052, 0.0486], ["Sr", "4e", 0.3409, 0.1868, 0.0482], ["Si", "4e", 0.2692, 0.0672, 0.7503], ["O", "2a", 0, 0, 0]], "relaxed_in": "r²SCAN", "starting_structure": "a calculated one from the Alexandria database"}, "values": {"band_gap_eV": 0.58, "gap_type": "indirect", "valence_top_at": "zone-boundary point k = (0.5, 0, 0)", "conduction_bottom_at": "near k = (0, 0, 0.33)", "least_direct_gap_eV": 0.66, "least_direct_gap_at": "zone-boundary point k = (0.5, 0, 0)", "band_gap_with_spin_orbit_eV": 0.58}, "ground_state": {"method": "r²SCAN", "program": "dft", "energy_above_hull_meV_per_atom": 72, "band_gap_eV": 0.4, "magnetic_order": "none", "kind_of_order_is_decided_in_this_method": false}, "notes_on_the_results": {"notes": ["Spin–orbit coupling doesn't change the gap in r²SCAN on this structure, and so is taken not to change HSE06's.", "The remaining notes are on the crystal's structure and ground state.", "A rougher run with a net moment of 2 μB held in the primitive cell lay 6.3 meV per atom lower, so a state with moments probably lies lower."], "on_the_method": {"known_error": "In our tests on 27 semiconductors to which it gave under 1 eV, HSE06 missed the measured gap by 0.2 eV on average."}}, "run_times": {"this_property": ["HSE06 single point with band energies (18 atoms, 36 k-points, bands at 9 k-points): 41 s on 32 vCPUs (AMD EPYC).", "r²SCAN+SOC single point with band energies (18 atoms, 36 k-points, with a search for the band edges over many further k-points): 37 s on 16 vCPUs (AMD EPYC).", "Together these used 32 vCPU-minutes.", "Of these, the runs added for a study of the band edges with spin–orbit coupling (methods run: r²SCAN+SOC) used 9.9 vCPU-minutes.", "A calculation may also rest on runs that weren't added for it."]}}